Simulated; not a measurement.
{"formula": "LaIrSe3", "space_group": "Pnma", "property": "band gap", "method": {"name": "HSE06, without phonons or spin–orbit coupling, but for the values that name the coupling", "program": "dft", "known_error": "In our tests on nine compounds of Pd, Pt or Ir without moments, none an oxide, fluoride or chloride, HSE06 missed the measured gap by 0.3 eV on average, either way."}, "notes": ["In our tests on eight semiconductors of Ru or Ir, HSE06's gaps were 0.3 eV wider than measured on average, and r²SCAN's were the nearer in six.", "The change that spin–orbit coupling makes to the gap is from HSE06 made self-consistent with it."], "structure": {"cell": {"a": 8.265, "b": 3.998, "c": 13.565}, "sites": [["La", "4c", 0.1096, 0.25, 0.1705], ["Ir", "4c", 0.3253, 0.25, 0.9526], ["Se", "4c", 0.0045, 0.25, 0.4009], ["Se", "4c", 0.1764, 0.25, 0.7893], ["Se", "4c", 0.3465, 0.25, 0.5006]], "relaxed_in": "r²SCAN", "starting_structure": "a calculated one from the Open Quantum Materials Database"}, "values": {"band_gap_eV": 1.02, "gap_type": "direct", "valence_top_at": "Γ", "conduction_bottom_at": "Γ", "least_direct_gap_eV": 1.02, "band_gap_with_spin_orbit_eV": 0.97, "least_direct_gap_with_spin_orbit_eV": 0.97}, "ground_state": {"method": "r²SCAN", "program": "dft", "energy_above_hull_meV_per_atom": 26, "band_gap_eV": 0.74, "band_gap_with_spin_orbit_eV": 0.71, "magnetic_order": "none"}, "run_times": {"this_property": ["HSE06 single point with band energies (20 atoms, 32 k-points, bands at 4 k-points): 36 s on 32 vCPUs (AMD EPYC).", "HSE06 single point with band energies (20 atoms, 12 k-points, bands at 1 k-point): 23 s on 16 vCPUs (AMD EPYC).", "HSE06 single point (20 atoms, 32 k-points): 31 s on 32 vCPUs (AMD EPYC).", "HSE06+SOC single point with band energies (20 atoms, 12 k-points, bands at 1 k-point): 3.0 min on 32 vCPUs (AMD EPYC).", "Together these used 2.3 vCPU-hours."]}}